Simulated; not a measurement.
{"formula": "Mo4FeB3", "space_group": "I4/mcm", "property": "orbital make-up of the electronic states", "method": {"name": "r²SCAN, with Löwdin's projections of the states", "program": "our DFT code", "known_error": "In our tests on 61 crystals, our DFT code and VASP agreed within 0.05 eV on a centre and 1 point on a share nine times in ten, but another choice of orbitals often changes a share by 10 to 60% of itself, and typically moves a centre by 0.1 eV, or by 0.3 for an early metal's d and 0.7 for a metal's p."}, "notes": ["Our DFT code projects the states on free atoms' orbitals, made orthogonal by Löwdin's method, and our own script averages over energy, so counts and shares are approximate.", "A shell's centre is the mean energy of the middle 80% of its filled states, over all its element's atoms, and its marks are the means around their 10% and 90% points. Its count includes its share of the bonds, so a formally empty shell has one too.", "Energies are from the Fermi level, and states are counted down to −12 eV, or −17 for Mo 4d and B 2p. A shell may have gaps between its marks, so its centre is a mean and needn't be a level. Weight in a distant band can pull a mark far out, and the centre too.", "Densities of states are of both spins, and are converged to about 5%, except beside narrow peaks and in dips. Those at the Fermi level are averaged over about 0.1 eV, so beside a steep edge they take in its tail.", "The rest of the states lies in shells that aren't named, such as most elements' outer s, or in no orbital, as between the atoms. Most metals' empty p shells aren't projected on, so their neighbours' counts and shares take in part of that weight.", "The remaining notes are on the crystal's structure and ground state.", "r²SCAN puts the magnetic metals Cr, Fe and Co too low in energy beside many of their compounds, so one that has been made can seem unstable, most of all where that element is among its competing phases.", "A non-collinear magnetic order, of which none was calculated, may be lower.", "r²SCAN can give a metal moments that are too large, or that the real one lacks, and can choose the wrong order."], "structure": {"cell": {"a": 5.698, "c": 10.97}, "sites": [["Mo", "16l", 0.1736, 0.6736, 0.144], ["Fe", "4c", 0, 0, 0], ["B", "4a", 0, 0, 0.25], ["B", "8h", 0.3829, 0.8829, 0]], "relaxed_in": "r²SCAN", "starting_structure": "a calculated one, made by putting other elements into a structure from the Materials Project or the Crystallography Open Database and relaxing it with the learned potential PET-OMat"}, "values": {"filled_shells": {"Mo 4d": {"electrons_per_atom": 5.1, "centre_eV": -3.42, "lower_mark_eV": -6.9, "upper_mark_eV": -0.9}, "Fe 3d": {"electrons_per_atom": 6.6, "centre_eV": -3.2, "lower_mark_eV": -5.5, "upper_mark_eV": -1.2}, "B 2p": {"electrons_per_atom": 2.5, "centre_eV": -4.45, "lower_mark_eV": -7.3, "upper_mark_eV": -2.0}}, "states_at_the_fermi_level_per_eV_per_atom": 0.47, "mean_states_per_eV_per_atom_in_ranges_from_the_fermi_level": {"−1.5 to 0 eV": 0.39, "−0.3 to 0 eV": 0.46, "0 to 0.3 eV": 0.56, "0 to 1.5 eV": 0.68}, "shares_at_the_fermi_level_percent": {"Mo 4d": 72, "Fe 3d": 16, "B 2p": 9, "the rest": 3}, "states_at_the_fermi_level_per_eV_per_atom_of_its_element": {"Mo 4d": 0.67, "Fe 3d": 0.59, "B 2p": 0.11}}, "ground_state": {"method": "r²SCAN", "program": "our DFT code", "energy_above_hull_meV_per_atom": 24, "magnetic_order": "antiferromagnetic"}, "notes_on_the_results": {"notes": ["Within 1.5 eV of the Fermi level the density of states, per eV and atom and averaged over about 0.1 eV, is highest (0.87) at the upper end of that range. Within 1.5 eV of the Fermi level it is lowest (0.22) at −0.95 eV."]}, "run_times": {"this_property": ["Our DFT code, r²SCAN single point with density of states (32 atoms, 180 k-points, 800-point k-mesh for the density of states, spin-polarised): 2.0 min on 16 vCPUs (AMD EPYC)."]}}